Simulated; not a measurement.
{"material": "Sc₅Si₃ on ZnO(000-1)", "family": "contacts to zinc oxide and gallium oxide", "design": {"semiconductor": "ZnO", "face": "(000-1)", "contact": "Sc5Si3"}, "name": "Sc₅Si₃ on ZnO(000-1)", "semiconductor": "ZnO", "semiconductor_face": "(000-1)", "contact": "Sc5Si3", "contact_structure": "Mn₅Si₃ type", "contact_space_group": "P6_3/mcm", "spin": "none, so any magnetic order is left out", "terminating_element": null, "segregated_element": null, "method": "Periodic cells of alternating semiconductor and contact, each with two interfaces and its own orientation of the contact, which takes the strain. The learned potential PET-MAD chose each cell's endings and arrangement. Our DFT code then relaxed all but the semiconductor's middle in r²SCAN (PAW, 480 eV). A barrier joins r²SCAN's Fermi level to the bulk's HSE06 band edges through the electrostatic potential in that middle, with spin–orbit coupling in the valence edge. It is the named face's, and the interface energy is the mean of that face's and the opposite one's. The interface energy is against the bulk semiconductor and the strained contact, whose strain energy is the learned potential's, at the chemical potentials given, which are in the middle of any range that is left free, and against the pure element for any added atoms. That with no reservoir has each cell at the potentials that favour it least, of those that the two crystals allow. A relaxation has settled once its forces are under 0.12 eV/Å and the next step promises under 0.03 eV, or once they are under 0.35 eV/Å and two steps have gained under 0.03 eV.", "check_against_measurements": {"summary": "This method failed its comparison with measurements on such contacts. Against published electron barriers of 28 contacts on ZnO and β-Ga₂O₃, it was 0.57 eV off (root mean square), and 0.28 eV too low on average. The difference between two contacts was 0.75 eV off, which is worse than the 0.25 eV of predicting none, as it makes barriers vary with the metal far more than measured ones do. Compounds and interface energies are unchecked. That comparison came before the search was made to favour stoichiometric faces, and a rerun of most of its cases was still worse than predicting none. The calculated gaps of ZnO and β-Ga₂O₃ are only 2.50 and 4.19 eV, against a measured 3.35 (as quoted in Allen's thesis, University of Canterbury, 2008) and 4.88 (as quoted by Mock et al., Physical Review B 96, 245205, 2017), so hole barriers are probably too low. So these values are this method's, and aren't known to be a real contact's.", "properties": {}}, "notes": ["on this polar face the barrier is rough, as the potential's slope in the semiconductor's middle is followed in a straight line to the face", "every interface is clean and at 0 K; the search lets the outer 3 to 4 Å of each crystal mix, which for a reactive metal can take up most or all of the contact, as that may be only 11 Å thick", "the search is short and can miss the lowest arrangement, and the barriers have no image lowering or band bending", "the k-mesh is shifted to leave out the zone's centre, so states at a band's very edge aren't sampled; a negative barrier means that the Fermi level lies in the band, and its size is rough", "VASP supplied the band edges' small steps from the k-mesh to the true extrema, and the spin–orbit shift", "in choosing the cells, any more or less O than a stoichiometric face has was priced at whichever end of the semiconductor's range of chemical potentials favours it least", "the search could add or remove outer atoms, so the element that meets the contact needn't be the one that usually ends this face"], "caution": "Some of these results are doubtful; see the notes after them.", "electron_barrier_eV": -0.6, "hole_barrier_eV": 3.1, "hse06_band_gap_eV": 2.5, "interface_energy_J_per_m2": -4.37, "interface_energy_with_no_reservoir_J_per_m2": -2.13, "values_are": "means over the cells", "cells_without_a_result": 0, "barrier_standard_error_eV": 0.27, "barrier_standard_error_is": "from the 0.27 eV by which such a contact's cells usually scatter", "chemical_potentials_against_the_elements_eV": {"Zn": -1.64, "O": -1.64, "Sc": -0.67, "Si": -1.11}, "cells": [{"contact_face": "(11-20)", "contact_strains_percent": [-3.8, -5.2], "area_angstrom2": 72.7, "formula": "O73Sc40Si19Zn64", "electron_barrier_eV": -0.6, "hole_barrier_eV": 3.1, "interface_energy_J_per_m2": -4.37, "rough_electron_barrier_at_the_opposite_face_eV": 0.4, "depth_of_the_deepest_atom_whose_bonding_differs_from_the_bulks_angstrom": 5.5, "k_mesh": [6, 2, 1], "largest_force_eV_per_angstrom": 0.068, "relaxation_settled": true, "thickest_mixed_layer_angstrom": 3.1, "contact_atoms": 59, "contact_atoms_over_3.6_angstrom_from_the_semiconductors": 25, "structure_from_the_learned_potential": {"lattice_angstrom": [[4.858, 2.805, 0.0], [-6.478, 11.219, 0.0], [4.032, -2.112, 38.491]], "species": ["Sc", "Sc", "Si", "Si", "Si", "Sc", "Sc", "O", "O", "Sc", "Sc", "Sc", "O", "O", "Si", "Sc", "O", "O", "O", "O", "Sc", "Sc", "O", "O", "O", "Sc", "Zn", "O", "O", "O", "O", "Zn", "O", "Zn", "Zn", "Zn", "Zn", "Zn", "Zn", "Zn", "Zn", "Zn", "Zn", "Zn", "Zn", "Zn", "Zn", "O", "O", "O", "O", "O", "O", "O", "O", "Zn", "Zn", "Zn", "Zn", "Zn", "Zn", "Zn", "Zn", "O", "O", "O", "O", "O", "O", "O", "O", "Zn", "Zn", "Zn", "Zn", "Zn", "Zn", "Zn", "Zn", "O", "O", "O", "O", "O", "O", "O", "O", "Zn", "Zn", "Zn", "Zn", "Zn", "Zn", "Zn", "Zn", "O", "O", "O", "O", "O", "O", "O", "O", "Zn", "Zn", "Zn", "Zn", "Zn", "Zn", "Zn", "Zn", "O", "O", "O", "O", "O", "O", "O", "O", "Zn", "Zn", "Zn", "Zn", "Zn", "Zn", "Zn", "Zn", "O", "O", "O", "O", "O", "O", "O", "O", "Zn", "Zn", "Zn", "Zn", "Zn", "Zn", "Sc", "Sc", "O", "O", "O", "O", "O", "Sc", "Sc", "Sc", "Zn", "Zn", "O", "O", "O", "O", "Sc", "Sc", "Sc", "Si", "Sc", "Sc", "Si", "Si", "Sc", "Si", "Si", "Sc", "Sc", "Si", "Sc", "Sc", "Sc", "Sc", "Si", "Sc", "Sc", "Si", "Si", "Sc", "Sc", "Si", "Si", "Sc", "Sc", "Si", "Sc", "Sc", "Sc", "Sc", "Si", "Sc", "Sc", "Si", "Si"], "cartesian_positions_angstrom": [[-4.805, 9.561, -14.427], [0.816, 5.354, -14.456], [-0.242, 7.84, -14.161], [1.85, 2.905, -14.159], [-2.262, 11.146, -13.334], [-0.987, 2.412, -13.229], [-2.528, 5.067, -13.067], [1.823, 5.721, -12.688], [-0.709, 4.308, -11.999], [1.953, 0.941, -12.305], [-2.28, 8.643, -12.294], [1.462, 3.905, -11.554], [-2.238, 6.705, -11.917], [-5.763, 10.757, -11.61], [-5.846, 9.096, -11.475], [-0.224, 6.546, -11.326], [-4.289, 8.564, -11.554], [-0.914, 8.584, -10.882], [-1.304, 1.678, -11.182], [2.221, 2.165, -10.75], [-4.019, 6.653, -10.7], [4.116, 2.754, -10.152], [1.486, 7.584, -11.04], [-1.671, 11.871, -9.986], [1.026, 5.224, -10.096], [-2.031, 3.483, -10.418], [-1.335, 11.447, -8.02], [1.073, 9.92, -8.838], [-0.034, 0.645, -8.459], [-1.658, 8.358, -7.496], [-3.261, 11.064, -7.624], [1.801, 1.132, -8.116], [2.036, 2.928, -7.551], [0.307, 8.357, -7.779], [3.253, 4.423, -7.68], [-3.596, 9.025, -7.797], [-1.938, 6.517, -8.218], [0.439, 5.493, -8.205], [2.687, 6.946, -7.653], [-0.058, 11.209, -5.712], [-3.258, 11.186, -5.591], [1.671, 8.374, -5.619], [-1.619, 8.396, -5.47], [3.243, 5.708, -5.502], [-0.002, 5.597, -5.657], [0.002, -0.001, -5.259], [1.614, 2.867, -5.638], [-1.66, 12.142, -4.936], [1.629, 0.968, -4.99], [0.024, 9.367, -4.952], [-3.287, 9.333, -4.945], [1.576, 6.523, -4.867], [-1.603, 6.524, -4.907], [3.257, 3.793, -4.933], [0.043, 3.749, -4.901], [-1.619, 12.154, -2.929], [1.619, 0.935, -2.929], [0.0, 9.35, -2.929], [-3.239, 9.35, -2.929], [1.619, 6.545, -2.929], [-1.619, 6.545, -2.929], [3.239, 3.74, -2.929], [0.0, 3.74, -2.929], [0.0, 11.219, -2.296], [-3.239, 11.219, -2.296], [1.619, 8.415, -2.296], [-1.619, 8.415, -2.296], [3.239, 5.61, -2.296], [0.0, 5.61, -2.296], [0.0, 0.0, -2.296], [1.619, 2.805, -2.296], [0.0, 11.219, -0.316], [-3.239, 11.219, -0.316], [1.619, 8.415, -0.316], [-1.619, 8.415, -0.316], [3.239, 5.61, -0.316], [0.0, 5.61, -0.316], [0.0, 0.0, -0.316], [1.619, 2.805, -0.316], [-1.619, 12.154, 0.316], [1.619, 0.935, 0.316], [0.0, 9.35, 0.316], [-3.239, 9.35, 0.316], [1.619, 6.545, 0.316], [-1.619, 6.545, 0.316], [3.239, 3.74, 0.316], [0.0, 3.74, 0.316], [-1.619, 12.154, 2.296], [1.619, 0.935, 2.296], [0.0, 9.35, 2.296], [-3.239, 9.35, 2.296], [1.619, 6.545, 2.296], [-1.619, 6.545, 2.296], [3.239, 3.74, 2.296], [0.0, 3.74, 2.296], [0.0, 11.219, 2.929], [-3.239, 11.219, 2.929], [1.619, 8.415, 2.929], [-1.619, 8.415, 2.929], [3.239, 5.61, 2.929], [0.0, 5.61, 2.929], [0.0, 0.0, 2.929], [1.619, 2.805, 2.929], [-0.01, 11.217, 4.906], [-3.224, 11.227, 4.9], [1.608, 8.424, 4.887], [-1.62, 8.422, 4.888], [3.232, 5.61, 4.886], [-0.018, 5.607, 4.885], [0.03, -0.029, 4.901], [1.608, 2.78, 4.888], [-1.613, 12.136, 5.613], [1.638, 0.919, 5.569], [-0.007, 9.343, 5.596], [-3.238, 9.345, 5.566], [1.601, 6.558, 5.516], [-1.638, 6.561, 5.56], [3.249, 3.722, 5.459], [-0.002, 3.743, 5.509], [3.251, 3.717, 7.393], [1.598, 6.481, 7.455], [-3.265, 9.365, 7.499], [-1.613, 6.551, 7.495], [0.002, 3.715, 7.469], [-0.007, 9.34, 7.539], [1.651, 0.958, 7.541], [-1.634, 12.164, 7.595], [3.233, 5.589, 8.02], [-0.036, 5.607, 8.126], [1.631, 2.839, 8.111], [-6.457, 11.236, 8.14], [-0.003, 11.187, 8.218], [1.644, 8.374, 8.225], [-1.656, 8.412, 8.294], [-3.226, 11.19, 8.285], [-0.342, 0.757, 9.966], [0.234, 5.207, 10.075], [2.996, 5.592, 10.076], [2.067, 3.147, 10.073], [-4.504, 8.463, 10.155], [-3.742, 10.848, 10.145], [-3.003, 5.403, 10.19], [-1.491, 8.455, 10.315], [1.512, 1.153, 10.508], [-1.555, 6.554, 10.806], [0.233, 9.308, 10.599], [-2.942, 11.466, 12.228], [1.579, 3.384, 12.331], [1.676, 1.317, 12.512], [-0.4, 3.644, 12.611], [-3.614, 9.672, 12.916], [-0.631, 8.864, 13.29], [-1.889, 6.852, 13.029], [2.554, 6.335, 13.195], [0.083, 10.866, 13.262], [-0.287, 1.731, 13.298], [-5.346, 10.721, 13.349], [-1.645, 11.915, 13.704], [2.561, 4.38, 13.73], [-2.613, 4.601, 14.808], [2.823, 1.999, 14.999], [-4.07, 7.474, 15.082], [0.332, 0.631, 15.179], [0.186, 4.894, 15.497], [-2.154, 9.63, 15.488], [-0.866, 7.35, 15.813], [-5.221, 9.545, 16.503], [-1.053, 2.752, 16.402], [1.758, 3.218, 17.024], [-3.202, 11.693, 17.034], [-3.27, 5.988, 17.09], [-0.961, 4.882, 18.075], [-3.082, 8.59, 17.964], [-0.701, 10.071, 17.986], [1.497, 6.216, 17.831], [-0.767, 7.459, 18.848], [-5.674, 10.362, 18.946], [-0.728, 1.803, 18.925], [-2.816, 10.798, 19.592], [1.246, 4.107, 19.569], [2.462, 1.853, 20.06], [-3.247, 6.03, 19.998], [-2.02, 3.763, 20.401], [-4.462, 8.301, 20.4], [-1.553, 8.792, 21.084], [-0.03, 6.092, 21.077], [0.018, 0.455, 21.123], [-4.171, 10.469, 22.105], [0.171, 3.007, 21.899], [2.581, 4.423, 22.129], [-1.764, 11.913, 21.87], [2.448, 1.828, 22.998], [-2.467, 4.72, 22.954], [-3.979, 7.429, 22.938], [0.33, 5.081, 23.595], [-1.925, 9.815, 23.597]]}, "structure_relaxed_in_r2scan": {"lattice_angstrom": [[4.858, 2.805, 0.0], [-6.478, 11.219, 0.0], [3.965, -2.121, 38.383]], "species": ["Sc", "Sc", "Si", "Si", "Si", "Sc", "Sc", "O", "O", "Sc", "Sc", "Sc", "O", "O", "Si", "Sc", "O", "O", "O", "O", "Sc", "Sc", "O", "O", "O", "Sc", "Zn", "O", "O", "O", "O", "Zn", "O", "Zn", "Zn", "Zn", "Zn", "Zn", "Zn", "Zn", "Zn", "Zn", "Zn", "Zn", "Zn", "Zn", "Zn", "O", "O", "O", "O", "O", "O", "O", "O", "Zn", "Zn", "Zn", "Zn", "Zn", "Zn", "Zn", "Zn", "O", "O", "O", "O", "O", "O", "O", "O", "Zn", "Zn", "Zn", "Zn", "Zn", "Zn", "Zn", "Zn", "O", "O", "O", "O", "O", "O", "O", "O", "Zn", "Zn", "Zn", "Zn", "Zn", "Zn", "Zn", "Zn", "O", "O", "O", "O", "O", "O", "O", "O", "Zn", "Zn", "Zn", "Zn", "Zn", "Zn", "Zn", "Zn", "O", "O", "O", "O", "O", "O", "O", "O", "Zn", "Zn", "Zn", "Zn", "Zn", "Zn", "Zn", "Zn", "O", "O", "O", "O", "O", "O", "O", "O", "Zn", "Zn", "Zn", "Zn", "Zn", "Zn", "Sc", "Sc", "O", "O", "O", "O", "O", "Sc", "Sc", "Sc", "Zn", "Zn", "O", "O", "O", "O", "Sc", "Sc", "Sc", "Si", "Sc", "Sc", "Si", "Si", "Sc", "Si", "Si", "Sc", "Sc", "Si", "Sc", "Sc", "Sc", "Sc", "Si", "Sc", "Sc", "Si", "Si", "Sc", "Sc", "Si", "Si", "Sc", "Sc", "Si", "Sc", "Sc", "Sc", "Sc", "Si", "Sc", "Sc", "Si", "Si"], "cartesian_positions_angstrom": [[-4.779, 9.518, -14.3], [0.863, 5.332, -14.34], [-0.233, 7.751, -14.11], [1.85, 2.841, -14.13], [-2.273, 11.091, -13.303], [-0.952, 2.388, -13.175], [-2.495, 5.093, -13.054], [1.875, 5.674, -12.618], [-0.652, 4.298, -11.962], [1.96, 0.877, -12.236], [-2.235, 8.601, -12.275], [1.526, 3.868, -11.476], [-2.169, 6.688, -11.815], [-5.751, 10.657, -11.605], [-5.848, 9.0, -11.444], [-0.168, 6.464, -11.239], [-4.286, 8.504, -11.611], [-0.991, 8.756, -10.764], [-1.234, 1.608, -11.186], [2.227, 2.107, -10.694], [-3.975, 6.643, -10.669], [4.15, 2.65, -10.105], [1.495, 7.563, -11.02], [-1.633, 11.766, -9.949], [1.145, 5.184, -10.028], [-1.989, 3.44, -10.41], [-1.426, 10.988, -7.963], [1.492, 9.984, -8.916], [-0.021, 0.678, -8.52], [-1.816, 9.017, -7.525], [-3.428, 11.102, -7.624], [1.771, 1.21, -8.174], [2.16, 2.913, -7.498], [1.287, 8.223, -7.992], [3.317, 4.432, -7.641], [-3.82, 9.057, -7.754], [-1.344, 7.692, -8.848], [0.143, 5.789, -8.327], [3.374, 6.918, -7.644], [-0.07, 11.18, -5.648], [-3.318, 11.181, -5.626], [1.651, 8.341, -5.552], [-1.625, 8.431, -5.609], [3.214, 5.651, -5.498], [-0.06, 5.557, -5.735], [-0.033, -0.027, -5.267], [1.574, 2.87, -5.653], [-1.698, 12.12, -4.92], [1.578, 0.953, -4.955], [0.01, 9.346, -4.919], [-3.308, 9.337, -4.912], [1.533, 6.47, -4.867], [-1.625, 6.576, -4.925], [3.226, 3.74, -4.876], [0.016, 3.727, -4.862], [-1.619, 12.154, -2.929], [1.619, 0.935, -2.929], [0.0, 9.35, -2.929], [-3.239, 9.35, -2.929], [1.619, 6.545, -2.929], [-1.619, 6.545, -2.929], [3.239, 3.74, -2.929], [0.0, 3.74, -2.929], [0.0, 11.219, -2.296], [-3.239, 11.219, -2.296], [1.619, 8.415, -2.296], [-1.619, 8.415, -2.296], [3.239, 5.61, -2.296], [0.0, 5.61, -2.296], [0.0, 0.0, -2.296], [1.619, 2.805, -2.296], [0.0, 11.219, -0.316], [-3.239, 11.219, -0.316], [1.619, 8.415, -0.316], [-1.619, 8.415, -0.316], [3.239, 5.61, -0.316], [0.0, 5.61, -0.316], [0.0, 0.0, -0.316], [1.619, 2.805, -0.316], [-1.619, 12.154, 0.316], [1.619, 0.935, 0.316], [0.0, 9.35, 0.316], [-3.239, 9.35, 0.316], [1.619, 6.545, 0.316], [-1.619, 6.545, 0.316], [3.239, 3.74, 0.316], [0.0, 3.74, 0.316], [-1.619, 12.154, 2.296], [1.619, 0.935, 2.296], [0.0, 9.35, 2.296], [-3.239, 9.35, 2.296], [1.619, 6.545, 2.296], [-1.619, 6.545, 2.296], [3.239, 3.74, 2.296], [0.0, 3.74, 2.296], [0.0, 11.219, 2.929], [-3.239, 11.219, 2.929], [1.619, 8.415, 2.929], [-1.619, 8.415, 2.929], [3.239, 5.61, 2.929], [0.0, 5.61, 2.929], [0.0, 0.0, 2.929], [1.619, 2.805, 2.929], [-0.001, 11.233, 4.918], [-3.217, 11.239, 4.907], [1.618, 8.439, 4.891], [-1.613, 8.444, 4.893], [3.24, 5.619, 4.89], [-0.01, 5.621, 4.893], [0.037, -0.02, 4.909], [1.617, 2.785, 4.896], [-1.608, 12.144, 5.619], [1.645, 0.921, 5.572], [0.003, 9.357, 5.598], [-3.23, 9.359, 5.579], [1.61, 6.574, 5.501], [-1.633, 6.583, 5.55], [3.257, 3.73, 5.451], [0.007, 3.753, 5.49], [3.249, 3.737, 7.398], [1.626, 6.511, 7.454], [-3.245, 9.402, 7.531], [-1.593, 6.599, 7.499], [0.012, 3.739, 7.468], [0.015, 9.364, 7.558], [1.657, 0.968, 7.567], [-1.62, 12.186, 7.626], [3.251, 5.609, 7.989], [-0.015, 5.634, 8.066], [1.64, 2.849, 8.069], [-6.464, 11.262, 8.144], [0.018, 11.214, 8.209], [1.675, 8.399, 8.212], [-1.635, 8.456, 8.297], [-3.214, 11.22, 8.313], [-0.388, 0.838, 9.947], [0.25, 5.248, 10.044], [2.898, 5.616, 10.071], [1.95, 3.201, 10.093], [-4.424, 8.53, 10.157], [-3.765, 10.942, 10.208], [-2.925, 5.458, 10.191], [-1.399, 8.47, 10.352], [1.442, 1.223, 10.493], [-1.347, 6.535, 10.617], [0.318, 9.377, 10.515], [-2.982, 11.485, 12.129], [1.604, 3.409, 12.356], [1.651, 1.339, 12.531], [-0.35, 3.671, 12.762], [-3.626, 9.68, 12.92], [-0.739, 8.919, 13.252], [-1.878, 6.867, 13.132], [2.572, 6.329, 13.202], [0.078, 10.872, 13.249], [-0.273, 1.735, 13.323], [-5.377, 10.719, 13.324], [-1.671, 11.914, 13.642], [2.587, 4.39, 13.79], [-2.631, 4.593, 14.795], [2.817, 1.962, 14.968], [-4.114, 7.435, 15.053], [0.33, 0.574, 15.183], [0.216, 4.89, 15.494], [-2.178, 9.628, 15.447], [-0.859, 7.351, 15.847], [-5.278, 9.475, 16.455], [-1.088, 2.71, 16.368], [1.72, 3.136, 17.042], [-3.25, 11.658, 17.033], [-3.314, 5.942, 17.09], [-0.973, 4.825, 18.074], [-3.099, 8.538, 17.869], [-0.736, 10.058, 17.973], [1.489, 6.146, 17.716], [-0.76, 7.433, 18.768], [-5.696, 10.336, 18.896], [-0.752, 1.731, 18.872], [-2.906, 10.679, 19.574], [1.27, 4.136, 19.573], [2.422, 1.805, 20.027], [-3.257, 5.994, 19.928], [-2.099, 3.657, 20.328], [-4.442, 8.316, 20.33], [-1.577, 8.738, 21.036], [-0.027, 6.092, 21.053], [0.031, 0.428, 21.113], [-4.198, 10.397, 22.145], [0.128, 3.005, 21.836], [2.585, 4.346, 22.129], [-1.809, 11.883, 21.772], [2.379, 1.772, 22.919], [-2.454, 4.689, 22.877], [-4.016, 7.378, 22.852], [0.387, 5.075, 23.545], [-1.925, 9.797, 23.557]]}}], "notes_on_the_results": {"notes": ["in cell 1 one or more of the contact's atoms have at least four O neighbours, as in their oxide, which the mixed layer's thickness can miss; the barrier is that of this reacted interface", "in cell 1 the two interfaces together hold much more O than the semiconductor's formula gives, as the search could add and remove atoms; a real contact with less O to draw on could have another barrier", "at electron barriers under 0.37 eV the Fermi level is inside r²SCAN's own conduction band, whose electrons may hold the barrier up", "in its cell the two crystals have mixed, so the interface isn't abrupt: the barrier there is that of the mixed layer found, and not of the contact's own crystal and face, and the interface energy includes the heat of that reaction, as far as this thin cell and short search let it go", "the search could add or remove atoms at the chemical potentials given, as if from a reservoir, and the interface energy includes what that gained; had the two crystals been their only source, with pure elements left over, the same cells would give −2.13 J/m², or less if those elements reacted in turn"]}, "run_times": ["structure search with the learned potential PET-MAD (196 atoms): 784 s on 16 vCPUs (AMD EPYC).", "r²SCAN relaxation in our DFT code (196 atoms): 437 s on 16 vCPUs (Intel Xeon).", "r²SCAN single point in our DFT code (196 atoms): 1,376 s on 16 vCPUs (Intel Xeon)."]}